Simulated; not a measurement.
{"material": "amorphous Si₅₈Al₃₂B₁₀ oxide", "family": "silicate glasses and oxynitrides", "design": {"base": "Si", "second": "Al", "second_percent": 32, "third": "B", "third_percent": 10, "fourth": null, "fourth_percent": 0, "nitrogen": 0}, "nominal_atomic_percent": {"Al": 11.47, "B": 3.58, "O": 64.16, "Si": 20.79}, "method": "One cell of this glass, which learned potentials quenched from the melt and DFT then relaxed. One cell's values scatter about the glass's. Springs kept the hot anions from pairing. So fast a quench leaves more disorder than a real glass has, and the composition may really crystallise or unmix. VASP then calculated the cells in r²SCAN+rVV10 at one k-point, without spin. A learned potential proposes how the ions follow a strain or a field, and directions in which it slides are pinned. That can leave one cell's modulus a fifth too high. The moduli are Voigt's averages, an upper bound. Neighbours are counted within 1.32 times the cation's usual distance to its three nearest anions, and their means are over the cations. The mean bond length averages each kind of bond's median. The formation energy is from the elements' crystals and molecules, with no correction. The electrons' responses are plain r²SCAN's. The spectrum is of independent electrons on a finer mesh, with the empty bands raised by HSE06's shift. Tauc's line is fitted where α is 30,000 to 200,000 per cm, and no gap is given where it ends well below the cells' lowest transitions. The index is at 633 nm, from ε∞ in a finite field, with that spectrum's dispersion.", "check_against_measurements": {"summary": "Against measurements on dense films and bulk glasses of oxides and oxynitrides, this method's mean error, and its root-mean-square error in a change, were: density 1% low and 5% (45 cases); Young's modulus 18% low and 21% (29 cases); index 1% high and 3% (34 cases); dielectric constant κ 3% low and 37% (76 cases); Tauc gap 13% low and 23% (31 cases, and 1 with no value). Over amorphous materials of all sorts, they were 1% high and 2% for 50 bond lengths, and 1% high and 13% for 53 coordination numbers. No formation energy or thermal conductivity was compared.", "properties": {"density": {"bar": "met", "least_change_taken_as_resolved": "12%"}, "Young's modulus": {"bar": "missed, with an error in a change of 21% (23% among films), against a bar of 11% and 64% for predicting no change", "least_change_taken_as_resolved": "26%"}, "refractive index": {"bar": "missed, with an error in a change of 4.1% among films, against a bar of 3.5% and 19% for predicting no change", "least_change_taken_as_resolved": "7%"}, "dielectric constant κ": {"bar": "missed, with an error in a change of 37% (45% among films), against a bar of 15% and 90% for predicting no change", "least_change_taken_as_resolved": "57%"}, "Tauc gap": {"bar": "missed, with an error in a change of 23%, against a bar of 9% and 39% for predicting no change", "least_change_taken_as_resolved": "26%"}, "mean bond length": {"bar": "missed, with an error in a change of 2.7% among films, against a bar of 2% and 22% for predicting no change", "least_change_taken_as_resolved": "4%"}, "mean coordination number": {"bar": "missed, with an error in a change of 13% (15% among films), against a bar of 10% and 69% for predicting no change", "least_change_taken_as_resolved": "17%"}}}, "atoms_in_the_cell": {"Al": 12, "B": 4, "O": 66, "Si": 21}, "density_g_per_cm3": 2.301, "youngs_modulus_gpa": 80.32, "mean_coordination": 3.973, "mean_bond_length_angstrom": 1.652, "formation_energy_ev_per_atom": -2.968, "bulk_modulus_gpa": 56.128, "shear_modulus_gpa": 31.835, "failures": [], "structure_from_the_learned_potential": {"cubic_cell_side_angstrom": 11.329, "positions_angstrom": {"Al": [[4.54, 1.702, 7.39], [3.326, 0.397, 4.975], [7.687, 2.185, 7.043], [1.165, 8.209, 11.18], [0.656, 9.591, 8.51], [10.64, 7.028, 7.324], [10.846, 8.761, 4.814], [4.78, 7.651, 2.508], [7.52, 6.121, 2.35], [2.633, 8.108, 7.748], [10.588, 10.645, 10.9], [5.822, 10.742, 3.192]], "B": [[5.858, 1.576, 4.87], [0.035, 2.307, 5.86], [3.051, 10.892, 7.604], [9.06, 8.224, 2.401]], "O": [[2.449, 4.89, 9.07], [6.662, 3.719, 10.49], [9.181, 0.138, 3.346], [1.805, 3.217, 2.528], [2.508, 11.17, 6.396], [4.321, 10.289, 4.45], [6.119, 2.311, 8.116], [9.322, 6.844, 2.183], [7.33, 8.133, 6.143], [2.321, 0.946, 3.727], [3.08, 8.21, 3.471], [8.655, 0.729, 7.165], [5.236, 9.341, 2.086], [6.615, 9.154, 10.914], [7.118, 10.011, 4.173], [3.96, 6.889, 8.316], [4.103, 0.198, 8.133], [3.346, 8.336, 6.177], [8.294, 8.923, 1.601], [5.751, 1.08, 3.624], [1.882, 8.824, 1.319], [1.617, 2.386, 9.362], [11.204, 1.532, 2.672], [2.462, 9.805, 8.319], [0.852, 7.936, 7.823], [4.664, 1.413, 5.644], [11.22, 7.124, 0.335], [10.422, 3.293, 9.415], [9.255, 7.911, 7.964], [3.317, 2.933, 7.409], [7.207, 0.34, 10.45], [11.171, 4.884, 1.802], [9.113, 9.938, 10.372], [0.546, 7.189, 2.888], [2.264, 7.445, 10.018], [9.626, 10.115, 5.524], [7.378, 4.623, 1.57], [6.652, 7.192, 8.444], [0.466, 9.506, 10.234], [11.035, 0.812, 10.187], [0.781, 2.803, 4.843], [11.13, 3.041, 6.956], [6.606, 2.072, 1.108], [2.278, 4.824, 0.634], [5.263, 7.854, 4.342], [0.445, 2.905, 0.27], [9.014, 1.123, 1.001], [4.277, 5.883, 10.806], [6.915, 2.119, 5.479], [7.319, 9.681, 8.437], [4.201, 3.013, 9.781], [10.878, 1.025, 5.718], [5.62, 6.191, 6.231], [10.899, 10.585, 7.688], [10.758, 7.334, 5.644], [5.5, 4.814, 8.42], [6.419, 7.371, 1.668], [9.471, 8.81, 3.574], [3.956, 6.229, 2.086], [7.302, 6.341, 4.068], [10.515, 5.419, 7.862], [0.869, 9.447, 3.96], [10.778, 10.609, 1.316], [4.853, 3.954, 1.15], [8.59, 3.569, 7.506], [6.842, 10.879, 1.581]], "Si": [[5.68, 3.454, 9.26], [6.401, 3.625, 0.781], [10.117, 0.526, 2.068], [1.08, 3.933, 1.294], [3.909, 8.751, 4.783], [5.501, 6.276, 7.835], [7.454, 0.794, 0.675], [1.548, 8.501, 2.841], [7.593, 10.127, 9.983], [0.169, 2.319, 10.115], [6.685, 9.086, 1.189], [1.196, 2.046, 3.468], [7.726, 8.245, 7.76], [9.997, 0.051, 6.66], [6.504, 7.099, 5.213], [10.121, 3.882, 7.924], [8.67, 10.224, 4.161], [2.826, 3.303, 8.881], [10.978, 6.461, 1.747], [3.176, 6.179, 9.681], [3.845, 5.178, 0.905]]}}, "structure_relaxed_by_dft": {"cubic_cell_side_angstrom": 11.325, "positions_angstrom": {"Al": [[4.544, 1.7, 7.378], [3.33, 0.393, 4.965], [7.681, 2.186, 7.043], [1.167, 8.204, 11.175], [0.649, 9.577, 8.509], [10.636, 7.026, 7.33], [10.833, 8.756, 4.819], [4.786, 7.653, 2.519], [7.527, 6.121, 2.35], [2.633, 8.101, 7.75], [10.581, 10.628, 10.898], [5.818, 10.739, 3.179]], "B": [[5.865, 1.569, 4.861], [0.033, 2.307, 5.855], [3.048, 10.896, 7.604], [9.061, 8.231, 2.396]], "O": [[2.459, 4.886, 9.077], [6.665, 3.709, 10.484], [9.174, 0.139, 3.35], [1.808, 3.21, 2.518], [2.508, 11.191, 6.394], [4.321, 10.287, 4.45], [6.119, 2.307, 8.106], [9.319, 6.846, 2.176], [7.317, 8.146, 6.143], [2.332, 0.931, 3.705], [3.077, 8.208, 3.474], [8.643, 0.726, 7.178], [5.231, 9.342, 2.083], [6.608, 9.15, 10.901], [7.106, 10.008, 4.17], [3.963, 6.881, 8.314], [4.104, 0.204, 8.141], [3.359, 8.344, 6.192], [8.292, 8.929, 1.602], [5.751, 1.079, 3.61], [1.879, 8.821, 1.32], [1.609, 2.385, 9.341], [11.206, 1.521, 2.657], [2.45, 9.804, 8.31], [0.851, 7.927, 7.823], [4.668, 1.406, 5.637], [11.223, 7.116, 0.336], [10.404, 3.264, 9.399], [9.253, 7.912, 7.967], [3.322, 2.93, 7.402], [7.199, 0.346, 10.439], [11.168, 4.882, 1.82], [9.102, 9.937, 10.364], [0.538, 7.195, 2.891], [2.271, 7.447, 10.015], [9.614, 10.115, 5.531], [7.375, 4.626, 1.568], [6.655, 7.185, 8.437], [0.454, 9.489, 10.231], [11.042, 0.804, 10.21], [0.789, 2.782, 4.831], [11.119, 3.065, 6.935], [6.608, 2.073, 1.113], [2.28, 4.844, 0.645], [5.263, 7.856, 4.342], [0.453, 2.931, 0.253], [9.012, 1.123, 1.0], [4.288, 5.887, 10.81], [6.927, 2.106, 5.473], [7.308, 9.687, 8.423], [4.2, 3.005, 9.776], [10.865, 1.026, 5.731], [5.617, 6.185, 6.223], [10.898, 10.581, 7.69], [10.741, 7.328, 5.649], [5.501, 4.807, 8.417], [6.425, 7.375, 1.678], [9.467, 8.812, 3.577], [3.973, 6.225, 2.102], [7.312, 6.348, 4.066], [10.517, 5.421, 7.886], [0.866, 9.446, 3.973], [10.75, 10.578, 1.321], [4.848, 3.943, 1.139], [8.578, 3.578, 7.494], [6.84, 10.876, 1.573]], "Si": [[5.682, 3.446, 9.254], [6.401, 3.624, 0.78], [10.108, 0.516, 2.068], [1.082, 3.943, 1.294], [3.906, 8.749, 4.787], [5.498, 6.27, 7.83], [7.45, 0.796, 0.67], [1.546, 8.505, 2.846], [7.58, 10.127, 9.972], [0.169, 2.315, 10.11], [6.683, 9.085, 1.185], [1.204, 2.031, 3.451], [7.723, 8.247, 7.757], [9.985, 0.046, 6.667], [6.504, 7.102, 5.209], [10.11, 3.886, 7.92], [8.659, 10.221, 4.167], [2.827, 3.299, 8.876], [10.967, 6.459, 1.751], [3.184, 6.18, 9.685], [3.852, 5.181, 0.915]]}}, "run_times": ["melt and quench on the learned potential PET-MAD-S 1.6 (with VASP's single points, to correct its pressure), 5 runs (98 to 103 atoms): 6,030 to 6,583 s each on 4 vCPUs (AMD EPYC).", "r²SCAN+rVV10 relaxation in VASP, 6 runs (98 to 103 atoms): 253 to 822 s each on 16 vCPUs (AMD EPYC).", "r²SCAN response to a field in VASP, 4 runs (98 to 103 atoms): 1,237 to 1,717 s each on 16 vCPUs (AMD EPYC).", "r²SCAN+rVV10 force constants in VASP, 4 runs (98 to 103 atoms): 486 to 908 s each on 16 vCPUs (AMD EPYC).", "r²SCAN+rVV10 elastic constants in VASP, 6 runs (98 to 103 atoms): 692 to 1,243 s each on 16 vCPUs (AMD EPYC).", "HSE06 levels in VASP, 4 runs (98 to 103 atoms): 130 to 154 s each on 16 vCPUs (AMD EPYC).", "r²SCAN optical spectrum in VASP, 4 runs (98 to 103 atoms): 426 to 806 s each on 16 vCPUs (AMD EPYC, Intel Xeon).", "melt and quench on the learned potential PET-MAD-S 1.6 (98 atoms): 6,673 s on 4 vCPUs (AMD EPYC).", "r²SCAN response to a field in VASP (again, by damped steps, as the Born charges had missed their sum rule) (98 atoms): 2,227 s on 16 vCPUs (AMD EPYC)."]}